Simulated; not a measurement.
{"step": "AlH(iPr-amd)* → AlH* + iPr-amd*", "abbreviations": {"iPr-amd": "N,N'-diisopropylacetamidinate, C8H17N2"}, "face": "Co(0001)", "about": "Part of a network of reactions for the thermal atomic layer deposition of Co on itself. The slab was cut from the crystal at rev-vdW-DF2's lattice (a = 2.478, c = 4.003 Å), and is 6.0 Å thick, with its lowest 50% of atoms held. It's a magnet in rev-vdW-DF2, with up to 1.7 μB on an atom, and the learned potentials that proposed its structures take no spin. In rev-vdW-DF2's tests of this slab with Cl, CO and an adatom, a finer k-mesh than the energies' moved an energy of adsorption by up to 0.02 eV (1.2%), a wider cell (where the site was the same) by 0.01 eV (0.7%), and more held layers by 0.02 eV (0.9%), where the percentages are of those energies' mean size. r²SCAN+rVV10 makes the clean slab a stronger magnet than rev-vdW-DF2 does (1.80 μB an atom against 1.67), and can stand apart on it: counted from CH₄ and H₂, it puts a C atom 0.67 eV higher, against at most 0.13 on the pure metals without spin.", "method": "Plane-wave PAW DFT in our DFT code. rev-vdW-DF2 made the structures and vibrations, from starts that learned potentials proposed, and r²SCAN+rVV10, optB88-vdW and RPBE are single points on those structures. optB88-vdW is close kin to rev-vdW-DF2, so their agreement shows little, and RPBE has no dispersion, so it binds large fragments too weakly. A star marks what is adsorbed. Each fragment is alone in its cell on a clean face, where a film that grows is crowded and rough. Energies are electronic, with no zero-point energy unless they say so. The slab is Co100, with its lowest 50 atoms held, in a cell of 1.33 nm² by 25 Å, with a dipole correction. Its k-mesh is 2×2 shifted for structures and 2×2 shifted for energies, which are extrapolated from a Gaussian smearing of 0.2 eV. Each energy had a search for lower electronic states. rev-vdW-DF2's also tested for a magnet, and the other methods have spin only where it found one. Wavenumbers are with the slab held still, so by the reduced mass the stretch of a bond to one of its atoms is too low, by up to about half where that atom is much the lighter. Reactants and products are each at their lowest found, and apart, from runs that aren't among those timed here. Atoms count as bonded within 1.22 times the sum of their covalent radii plus 0.1 Å, and hollows of different stacking aren't told apart.", "search": "The learned potential PET-MAD began 32 scans, and refined the lowest, which it also tried at 24 other places. Another learned potential climbed from 32 copies of the lowest tops. DFT tried 4 of the lowest paths, and a lower one may exist. Moves between sites and conformers are taken to be faster than the step. One calculator jumped between all these structures, which is the likely cause of any warning on its trajectory's energy.", "known_errors": ["Against 15 barriers of small molecules on Ru, Rh, Ir and NiAl, derived from measurements (three are those of functionals that match molecular beams, one of them RPBE), the mean absolute error was 0.41 eV (46% of the mean size) in rev-vdW-DF2, 0.50 (55%) in r²SCAN+rVV10, 0.35 (39%) in optB88-vdW and 0.16 (18%) in RPBE. On average rev-vdW-DF2 put the 7 from the gas 0.56 eV (77%) too low, the 5 splittings on the surface 0.29 eV (31%) too low and the 3 recombinations 0.28 eV (22%) too high. In rev-vdW-DF2, 29 differences between them of over 0.2 eV (0.87 on average) were 58% off, and 86% had the right sign. So rev-vdW-DF2 missed our pass mark (0.2 eV and 25%, with differences under 50% off and 85% right in sign). RPBE met it. Trends between faces are barely tested. No measured case had a halogen, a precursor or a large ligand, or was on Mo or a silicide.", "In all 26 whole reactions that were checked against tabulated enthalpies (of metal halides, carbonyls and RuO₄), all four methods put the way from the gaseous precursor to the film too far uphill, by a mean 1.6 to 1.9 eV a molecule (47% to 57% of the mean size). Their spread doesn't show this error, and how it's shared among the steps is unknown.", "A random 162 steps were searched again on PET-MAD alone, about three times as hard and from another seed. In rev-vdW-DF2 its top was over 0.1 eV lower (about 14% of a typical barrier) in 24, and that much higher in 11. Only 10 of the lower ones were converged saddles that lead to the products, and those were at most 0.5 eV lower.", "As a test of the program alone, VASP made r²SCAN+rVV10 single points on the same structures for 1099 steps of smaller fragments without spin. Its barriers differed from our DFT code's by a mean 0.004 eV (0.6% of their mean size), and by at most 0.03."], "outcome": "The top is a saddle that was converged on DFT's forces, with a negative curvature along its mode. DFT relaxations from its two sides gave the structures before and after it. Those could stop at 0.05 eV/Å, so either may be a shelf and no true minimum.", "top_above_the_reactants_eV": {"rev-vdW-DF2": 0.65, "r²SCAN+rVV10": 0.62, "optB88-vdW": 0.73, "RPBE": 1.07, "range": "0.45 eV, 59% of their mean size (0.11 eV without RPBE)"}, "reaction_energy_eV": {"rev-vdW-DF2": 0.11, "r²SCAN+rVV10": 0.0, "optB88-vdW": 0.14, "RPBE": 0.16, "range": "0.16 eV, 156% of their mean size (0.14 eV without RPBE)", "signs": "too near zero to tell"}, "rates": {"about": "By transition-state theory, at kT/h over the highest in free energy of the top and the two sides, with no tunnelling, diffusion or count of equivalent paths. Where two fragments meet, a constant is per site, and is to be multiplied by both coverages. The adsorbate's atoms vibrate harmonically on a rigid slab, with imaginary modes and those under 50 cm⁻¹ raised to that, which understates the entropy of what is loosely bound.", "°C": [200, 300, 400], "forward": {"rev-vdW-DF2_zero_point_change_to_the_top_eV": -0.05, "rev-vdW-DF2_prefactor_over_the_top_at_300_°C_per_s": "1.8e+12", "log10_rate_constant_per_s": {"rev-vdW-DF2": [5.9, 7.0, 7.8], "r²SCAN+rVV10": [6.1, 7.2, 8.0], "optB88-vdW": [5.0, 6.3, 7.2], "RPBE": [1.4, 3.3, 4.6], "range": [4.7, 3.9, 3.4], "range_without_RPBE": [1.1, 0.9, 0.8]}}, "backward": {"rev-vdW-DF2_zero_point_change_to_the_top_eV": -0.03, "rev-vdW-DF2_prefactor_over_the_top_at_300_°C_per_s": "4.2e+11", "log10_rate_constant_per_s": {"rev-vdW-DF2": [6.2, 7.1, 7.8], "r²SCAN+rVV10": [5.3, 6.4, 7.2], "optB88-vdW": [5.7, 6.7, 7.4], "RPBE": [2.2, 3.8, 5.0], "range": [4.0, 3.3, 2.8], "range_without_RPBE": [0.9, 0.7, 0.6]}}}, "in_rev-vdW-DF2": {"apart": {"AlH(iPr-amd)*": "Al to 3 Co; N to 2 Co", "AlH*": "Al to 3 Co", "iPr-amd*": "N to 2 Co; H to 1 Co; N to 1 Co"}, "along_the_path": {"before": {"eV_against_the_top_on_the_structures_mesh": -0.52, "parting_Al1–N7_Å": 1.97, "bonded": "Al to 3 Co; C to 1 Co; N to 1 Co; N to 2 Co"}, "top": {"eV_against_the_top_on_the_structures_mesh": 0.0, "parting_Al1–N7_Å": 2.72, "bonded": "Al to 3 Co; C to 1 Co; N to 1 Co; N to 2 Co"}, "after": {"eV_against_the_top_on_the_structures_mesh": -0.23, "parting_Al1–N7_Å": 4.12, "bonded": "Al to 3 Co; C to 1 Co; N to 2 Co (×2)"}}, "at_the_top": {"bonds_to_the_slab_Å": {"Al1–Co(s)": [2.33, 2.41, 2.54], "C6–Co(s)": [2.07], "N7–Co(s)": [2.1], "N18–Co(s)": [1.98, 1.99]}, "own_bonds_Å": {"C2–C6": 1.52, "C6–N7": 1.39, "N7–C8": 1.5, "C8–C10": 1.52, "C8–C14": 1.54, "C6–N18": 1.42, "N18–C19": 1.5, "C19–C21": 1.53, "C19–C25": 1.52, "Al1–H29": 1.59}, "bader_charge_e": 0.26, "bader_charges_e": {"Al1": 1.67, "C2": 0.01, "C6": 0.64, "N7": -1.04, "C8": 0.31, "C10": -0.0, "C14": 0.02, "N18": -1.03, "C19": 0.31, "C21": 0.01, "C25": 0.02}, "work_function_eV": {"clean": 5.22, "with_it": 4.08}, "d_band_centre_of_the_bonded_atoms_when_clean_eV": -1.39, "moment_of_the_cell_μB": {"clean": 165.6, "with_it": 163.67}, "largest_move_of_a_slab_atom_Å": 0.25, "wavenumbers_cm-1": "74i 67 72 89 96 101 128 135 159 179 185 202 215 221 244 259 281 290 317 321 340 390 398 413 415 432 474 507 541 593 627 748 763 848 880 889 897 920 926 939 965 989 1070 1091 1099 1104 1131 1141 1185 1232 1237 1270 1312 1337 1340 1349 1352 1360 1365 1376 1410 1415 1419 1427 1432 1441 1443 1450 1460 1857 2661 2755 2919 2920 2935 2938 2946 2961 2990 2996 3000 3002 3016 3019 3023 3024 3053", "structure_Å": "Al1 0.00 0.00 1.93; C2 4.87 -0.50 2.93; H3 4.73 -0.28 4.00; H4 5.71 0.09 2.56; H5 5.14 -1.56 2.84; C6 3.64 -0.17 2.09; N7 2.52 -1.01 2.07; C8 2.54 -2.12 3.09; H9 3.52 -2.62 3.04; C10 1.49 -3.18 2.83; H11 0.47 -2.76 2.78; H12 1.67 -3.75 1.89; H13 1.51 -3.92 3.64; C14 2.31 -1.56 4.50; H15 2.44 -2.38 5.23; H16 1.29 -1.17 4.60; H17 3.01 -0.77 4.77; N18 3.51 1.16 1.63; C19 3.53 2.30 2.61; H20 3.34 3.21 1.98; C21 4.86 2.57 3.32; H22 4.84 3.59 3.73; H23 5.70 2.51 2.61; H24 5.04 1.88 4.16; C25 2.37 2.22 3.59; H26 2.38 3.10 4.26; H27 1.40 2.22 3.06; H28 2.42 1.32 4.22; H29 -0.20 0.02 3.51; Co(s) -1.38 -0.98 0.03; Co(s) 1.13 -1.02 0.06; Co(s) -0.16 1.22 -0.05; Co(s) 3.53 -1.08 0.23; Co(s) 2.28 1.23 0.07; Co(s) 4.75 1.17 0.07"}}, "notes": ["Whatever has over nine atoms other than H is in a wider cell than the rest. Each energy is taken against its own cell's clean slab."], "doubts": ["Some of these results are doubtful; see the notes after them."], "notes_on_the_results": {"doubts": ["The top changes the cell's moment by -1.9 μB in rev-vdW-DF2, but by +0.4 in r²SCAN+rVV10, so their magnetic states may differ."]}, "run_times": ["a search for a fragment's poses with the learned potential PET-MAD (129 atoms): 2,098 s on 16 vCPUs (Intel Xeon).", "a search for a step's saddles with the learned potential PET-MAD (129 atoms): 2,269 s on 16 vCPUs (Intel Xeon).", "rev-vdW-DF2 search for a saddle and its ends in our DFT code, with the learned potential PET-MAD choosing the steps, 2 runs (129 atoms): 6,329 to 7,346 s each on 16 vCPUs (Intel Xeon).", "rev-vdW-DF2 relaxation of a slab in our DFT code (100 atoms): 225 s on 16 vCPUs (AMD EPYC).", "rev-vdW-DF2 single point on a slab in our DFT code, with a search for lower electronic states, 3 runs (100 to 129 atoms): 410 to 685 s each on 16 vCPUs (AMD EPYC, Intel Xeon).", "r²SCAN+rVV10 single point on a slab in our DFT code, with a search for lower electronic states, 2 runs (100 to 129 atoms): 836 to 2,033 s each on 16 vCPUs (Intel Xeon).", "optB88-vdW single point on a slab in our DFT code, with a search for lower electronic states, 2 runs (100 to 129 atoms): 289 to 1,630 s each on 16 vCPUs (AMD EPYC, Intel Xeon).", "RPBE single point on a slab in our DFT code, with a search for lower electronic states, 2 runs (100 to 129 atoms): 297 to 722 s each on 16 vCPUs (AMD EPYC, Intel Xeon).", "searches for saddles and their ends with a learned potential, and not DFT (129 atoms): 26 s on one shared H100.", "rev-vdW-DF2 force constants of an adsorbate by finite differences in our DFT code, 5 runs (129 atoms): 2,060 to 6,468 s each on 16 vCPUs (AMD EPYC, Intel Xeon)."]}